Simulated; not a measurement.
{"formula": "Cs2K2TeO5", "space_group": "P4_2/mnm", "property": "electric field gradients and quadrupole couplings", "method": {"name": "r²SCAN", "program": "dft", "known_error": "In our tests on 74 crystals, 83 quadrupole couplings of various elements lay typically 10% from the measured ones, and within 25% four times in five, though small ones can be far off."}, "notes": ["The gradients are for atoms at rest. Vzz is the tensor's principal value of largest size. A coupling is the size of eQVzz/h, for the isotope's tabulated quadrupole moment Q (Stone, IAEA, INDC(NDS)-0833, 2021). A site's number counts its element's sites in the structure's order.", "Spin–orbit coupling is left out, which can move the gradients at and beside Te. In our tests it moved some heavy elements' by next to nothing, and Bi's in Bi₂Se₃ by over half.", "The remaining notes are on the crystal's structure and ground state.", "The gap in r²SCAN is typically 20 to 30% too narrow, by our tests."], "values": {"sites": {"Cs1": {"Vzz_1e21_V_per_m2": -4.72, "asymmetry": 0.0, "isotope": "133Cs", "quadrupole_coupling_size_MHz": 0.392, "highest_NQR_line_MHz": 0.084}, "Cs2": {"Vzz_1e21_V_per_m2": -5.4, "asymmetry": 0.08, "isotope": "133Cs", "quadrupole_coupling_size_MHz": 0.448, "highest_NQR_line_MHz": 0.096}, "K": {"Vzz_1e21_V_per_m2": 2.76, "asymmetry": 0.7, "Vzz_axis": "at 42° to its shortest bond (to O)", "isotope": "39K", "quadrupole_coupling_size_MHz": 4.02, "highest_NQR_line_MHz": 2.17}, "Te": {"Vzz_1e21_V_per_m2": 3.96, "asymmetry": 0.37}, "O1": {"Vzz_1e21_V_per_m2": 12.4, "asymmetry": 0.29, "isotope": "17O", "quadrupole_coupling_size_MHz": 7.68, "highest_NQR_line_MHz": 2.27}, "O2": {"Vzz_1e21_V_per_m2": 13.3, "asymmetry": 0.51, "isotope": "17O", "quadrupole_coupling_size_MHz": 8.21, "highest_NQR_line_MHz": 2.35}, "O3": {"Vzz_1e21_V_per_m2": 11.7, "asymmetry": 0.18, "isotope": "17O", "quadrupole_coupling_size_MHz": 7.26, "highest_NQR_line_MHz": 2.16}}}, "structure": {"cell": {"a": 9.178, "c": 9.624}, "sites": [["Cs", "4d", 0, 0.5, 0.25], ["Cs", "4f", 0.165, 0.165, 0], ["K", "8j", 0.3754, 0.3754, 0.2168], ["Te", "4g", 0.3098, 0.6902, 0], ["O", "4g", 0.1655, 0.8345, 0], ["O", "8i", 0.2314, 0.4992, 0], ["O", "8j", 0.1778, 0.1778, 0.3001]], "relaxed_in": "r²SCAN", "starting_structure": "a measured one from the Crystallography Open Database"}, "ground_state": {"method": "r²SCAN", "program": "dft", "energy_above_hull_meV_per_atom": 0, "magnetic_order": "none"}, "run_times": {"this_property": ["r²SCAN single point with electric field gradients (40 atoms, 54 k-points): 19 s on 16 vCPUs (AMD EPYC)."]}}